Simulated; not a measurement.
{"material": "amorphous Si₉₄P₆ oxide", "nominal_atomic_percent": {"O": 67.0, "P": 1.98, "Si": 31.02}, "how_its_cells_were_made": "The learned potential PET-MAD-S 1.6 cooled 6 melts of about 100 atoms (starting temperature 4200 to 4500 K) at 93 to 99 K/ps, with its pressure corrected to DFT's, to 45% of their starting temperature, and then to 300 K in a few ps. VASP, in r²SCAN+rVV10 without spin, then relaxed each glass's atoms and volume at 0 K. Springs kept the hot anions from pairing. So fast a quench leaves more disorder than a real glass has, and the composition may really crystallise or unmix.", "cells": 6, "density": {"method": "The volume that VASP's r²SCAN+rVV10 gave after the learned potential's quench.", "known_error": "It was 4% from the measured density (root mean square) in 45 oxide glasses and dense films.", "g_per_cm3": 2.25}, "thermal_conductivity": {"method": "Calculated by the harmonic theory of Allen and Feldman, in r²SCAN+rVV10 without spin, by our plane-wave PAW DFT code. That relaxed each cell's atoms again at its volume, to 0.003 eV/Å, and found its force constants by perturbation theory, at 500 eV and Γ. They were interpolated to 4×4×4 wavevectors, with the long-ranged forces of the Born charges. A mode's diffusivity sums its couplings to the others by the heat flux, and we gave that sum's delta function a Gaussian's standard deviation of 1.5 meV, which is four spacings of the lower half of the modes. The modes have Bose–Einstein statistics, and the structure is frozen at every temperature. Anharmonicity, the long free paths of sound waves, any electrons' heat and a film's interfaces are left out.", "known_error": "It usually reads low, and it failed its check on films. For about 55 bulk oxide glasses at room temperature, it gave a median 0.8 of the measured value, and 0.65 to 1.1 for eight in ten. About a quarter of those were measured as diffusivities, which we multiplied by our own heat capacities. For 19 oxide and nitride films the median was 0.8 too, but that range was 0.5 to 1.6, and it predicted the changes between one laboratory's films no better than assuming none. In–Zn and In–Ga–Zn oxides read 0.45 to 0.75, and no oxide of Hf or Zr could be checked. Other temperatures are nearly unchecked, and the cold values can be much lower still, as Si₃N₄'s was at 100 K.", "numerical_tests": "In tests on three to fourteen oxide cells each, other k-points, a higher cutoff or HSE06 moved the value at 300 K by under 2%. Twice the atoms moved Al₂O₃'s by 2%, and SiO₂'s by −1 ± 8%. VASP's force constants, with our own sum, agreed within 3% in two cells.", "at_300_k_w_per_m_k": 0.896, "its_standard_error_over_the_cells": 0.02, "by_cell_at_300_k_w_per_m_k": {"1": 0.832, "2": 0.927, "3": 0.911, "4": 0.941, "5": 0.935, "6": 0.834}, "thermal_diffusivity_at_300_k_mm2_per_s": 0.546, "by_temperature_w_per_m_k": {"100 K": 0.442, "150 K": 0.617, "200 K": 0.739, "250 K": 0.829, "300 K": 0.896, "400 K": 0.99, "500 K": 1.05, "600 K": 1.09}}, "minimum_thermal_conductivity": {"method": "Cahill and Pohl's formula, for comparison, with the speeds of sound from Voigt's averages of VASP's r²SCAN+rVV10 elastic constants. For those a learned potential proposed how the ions follow a strain.", "known_error": "For about 75 oxides and nitrides, the value at 300 K was a median 1.0 times the measured one, and 0.7 to 1.6 for eight in ten. Such cells' Young's moduli average about a fifth under the measured ones, so the speeds are probably a tenth low.", "longitudinal_and_transverse_speeds_km_per_s": [5.8, 3.4], "at_300_k_w_per_m_k": 1.0, "at_high_temperature_w_per_m_k": 1.2}, "thermodynamics": {"method": "Our harmonic sums over the same r²SCAN+rVV10 modes of our DFT code, at constant volume.", "known_error": "They weren't checked against measurements. They leave out anharmonicity, expansion, the glass transition and the configurational entropy.", "heat_capacity_j_per_g_k": {"100 K": 0.259, "150 K": 0.407, "200 K": 0.533, "250 K": 0.64, "300 K": 0.731, "400 K": 0.871, "500 K": 0.968, "600 K": 1.03}, "vibrational_entropy_at_300_k_j_per_k_and_mole_of_atoms": 14.0, "zero_point_energy_mev_per_atom": 105.0}, "vibrations": {"method": "Our sums over the same harmonic r²SCAN+rVV10 modes and Allen–Feldman diffusivities of our DFT code, with the cells pooled. A participation ratio is 1 where all atoms share a mode's energy equally.", "known_error": "They weren't checked against measurements. In four cells of various glasses, VASP's wavenumbers agreed within about 5 cm⁻¹ (root mean square). So small a cell describes the lowest band poorly, and overstates a localised mode's participation ratio.", "columns": ["per cent of the modes", "their mean diffusivity in mm²/s", "per cent of the conductivity at 300 K", "their mean participation ratio at Γ", "per cent of the infrared intensity at Γ, by the Born charges of every cell"], "by_wavenumber_per_cm": {"0 to 100": [6.2, 0.932, 17.7, 0.46, 0.1], "100 to 200": [11.1, 0.82, 27.1, 0.51, 0.2], "200 to 300": [11.3, 0.656, 20.5, 0.49, 0.6], "300 to 400": [13.1, 0.477, 15.5, 0.49, 3.8], "400 to 500": [12.3, 0.323, 8.6, 0.47, 10.8], "500 to 600": [5.1, 0.269, 2.5, 0.42, 2.4], "600 to 700": [4.6, 0.378, 2.5, 0.4, 2.4], "700 to 800": [6.5, 0.336, 2.5, 0.31, 3.4], "800 to 900": [7.7, 0.186, 1.4, 0.25, 6.9], "900 to 1000": [3.3, 0.052, 0.1, 0.09, 11.5], "1000 to 1100": [8.4, 0.166, 0.7, 0.22, 42.5], "1100 to 1200": [7.1, 0.25, 0.7, 0.23, 11.0], "1200 to 1300": [2.8, 0.23, 0.2, 0.11, 3.6], "1300 to 1400": [0.5, 0.019, 0.0, 0.02, 0.8], "1400 to 1500": [0.1, 0.002, 0.0, 0.03, 0.1]}}, "dielectric_response": {"method": "Perturbation theory in r²SCAN+rVV10 by our DFT code, on a shifted 2×2×2 mesh, with the ions' part from the harmonic modes at Γ. One soft mode can dominate that part in a cell, so these are medians over every cell.", "known_error": "These weren't themselves checked against measurements. In 356 oxide cells both constants were a median 2% above those of a method in VASP, whose static constant erred by about 25% against measured oxides. That one was 1.6 to 1.8 times too high for five of nine films with much La or Zr, and only 0.4 to 0.6 of the four highest measured constants, those of Nb₂O₅, SrTa₂O₆, LaLuO₃ and a bismuth borate.", "electronic_dielectric_constant": 2.16, "static_dielectric_constant": 3.95, "mean_born_charges_e": {"O": -1.58, "P": 3.28, "Si": 3.21}}, "run_times": ["r²SCAN+rVV10 relaxation, perturbation theory with a field and Allen–Feldman sums in our DFT code, 6 runs (100 atoms): 341 to 459 s each on 16 vCPUs (AMD EPYC)."]}